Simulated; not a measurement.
{"material": "amorphous Ti₀.₈Si₀.₂O₂ on GaN", "family": "amorphous insulators on GaN and silicon carbide", "design": {"channel": "GaN", "host": "Ti", "guest": "Si", "share": 0.2, "nitrogen": 0}, "what": "one periodic stack of amorphous Ti₀.₈Si₀.₂O₂ and GaN(0001), with two interfaces", "formula": "Ga120Ti28H18N120O79Si7", "method": "Quenched from the melt with the learned potential PET-MAD, and partly relaxed in r²SCAN with the channel's inner planes held. The barriers use this stack's line-up, HSE06 edges for the channel, and dielectric-dependent PBE0 edges for the vibrating glass. The channel is two mirrored halves, whose backs are capped with hydrogen and face each other across a gap.", "check_against_measurements": {"summary": "Barriers for holes were compared with 18 photoemission values from three groups, mostly of simple oxides on GaN. A change of insulator within one group's values was 0.63 eV off, against 1.03 eV for predicting no change, but among the metal oxides alone it was hardly better than predicting no change. Barriers for electrons failed the same check (1.6 eV off, no better than no change), and oxynitrides, the interface's own dipole and the other properties are unchecked.", "properties": {"barrier for holes": {"bar": "missed, with an error in a change of 0.63 eV, where 0.5 was allowed and predicting no change gives 1.03", "least_change_taken_as_resolved": "0.65 eV"}}, "failed": {"barrier for electrons": "an error in a change of 1.63 eV, against a bar of 0.50 and 1.60 for predicting no change"}}, "caveats": ["The hybrid's gaps of these glasses can miss those of real films by about 2 eV either way. Silica's is 9.9 eV against a measured 8.9 (Afanas'ev and Stesmans, 2000), and MgO's barriers on GaN are 2.3 eV for holes and 0.1 for electrons, against a measured 1.2 and 2.8 (Supardan and colleagues, 2019)."], "caution": "Some of these results are doubtful; see the notes after them.", "against_photoemission": "This very pair wasn't compared. In the check's TiO₂ on GaN, the insulator's conduction edge over the channel's valence edge is 0.53 eV above one group's measured value, and the barrier for holes is 0.34 eV above one group's measured value. This design may miss by another amount.", "quench_ps": 13.8, "barriers_ev": {"electrons": 0.822, "holes": 1.277}, "r2scan_gap_at_one_k_point_ev": 2.356, "largest_force_left_ev_angstrom": 0.121, "structure_from_learned_potential": {"lattice_angstrom": [[9.567, 5.524, 0.0], [-9.567, 5.524, 0.0], [0.0, 0.0, 45.217]], "sites_fractional": [["Ga", 0.9968, 0.5013, 0.6188], ["Ga", 0.1659, 0.8342, 0.6208], ["Ga", 0.0025, 0.0003, 0.6223], ["Ga", 0.1663, 0.3329, 0.6181], ["Ga", 0.3292, 0.6639, 0.6191], ["Ga", 0.3314, 0.1703, 0.6184], ["Ga", 0.4969, 0.5019, 0.6201], ["Ga", 0.6699, 0.8349, 0.6204], ["Ga", 0.4948, 0.0028, 0.6214], ["Ga", 0.6622, 0.3326, 0.6217], ["Ga", 0.8261, 0.6624, 0.6208], ["Ga", 0.8372, 0.1695, 0.6197], ["N", 0.1644, 0.6666, 0.6057], ["N", 0.3303, 0.0014, 0.6055], ["N", 0.1634, 0.1655, 0.6052], ["N", 0.3328, 0.5017, 0.6049], ["N", 0.4995, 0.8359, 0.6084], ["N", 0.5016, 0.3385, 0.6057], ["N", 0.6647, 0.6667, 0.6053], ["N", 0.8365, 0.0018, 0.6068], ["N", 0.6659, 0.1664, 0.6077], ["N", 0.8272, 0.4979, 0.606], ["N", 0.9953, 0.8289, 0.6078], ["N", 0.0015, 0.3376, 0.6054], ["Ga", 0.1663, 0.6668, 0.5628], ["Ga", 0.3329, 0.9999, 0.5629], ["Ga", 0.1659, 0.1659, 0.5626], ["Ga", 0.3339, 0.5004, 0.5624], ["Ga", 0.5004, 0.8341, 0.5638], ["Ga", 0.501, 0.3347, 0.5629], ["Ga", 0.6665, 0.6663, 0.5629], ["Ga", 0.8344, 0.0001, 0.5635], ["Ga", 0.6665, 0.1669, 0.5637], ["Ga", 0.8318, 0.4997, 0.5631], ["Ga", 0.9992, 0.8326, 0.5639], ["Ga", 0.0004, 0.3341, 0.5625], ["N", 0.0, 0.5, 0.5489], ["N", 0.1667, 0.8333, 0.5489], ["N", 0.0, 0.0, 0.5489], ["N", 0.1667, 0.3333, 0.5489], ["N", 0.3333, 0.6667, 0.5489], ["N", 0.3333, 0.1667, 0.5489], ["N", 0.5, 0.5, 0.5489], ["N", 0.6667, 0.8333, 0.5489], ["N", 0.5, 0.0, 0.5489], ["N", 0.6667, 0.3333, 0.5489], ["N", 0.8333, 0.6667, 0.5489], ["N", 0.8333, 0.1667, 0.5489], ["Ga", 0.0, 0.5, 0.5056], ["Ga", 0.1667, 0.8333, 0.5056], ["Ga", 0.0, 0.0, 0.5056], ["Ga", 0.1667, 0.3333, 0.5056], ["Ga", 0.3333, 0.6667, 0.5056], ["Ga", 0.3333, 0.1667, 0.5056], ["Ga", 0.5, 0.5, 0.5056], ["Ga", 0.6667, 0.8333, 0.5056], ["Ga", 0.5, 0.0, 0.5056], ["Ga", 0.6667, 0.3333, 0.5056], ["Ga", 0.8333, 0.6667, 0.5056], ["Ga", 0.8333, 0.1667, 0.5056], ["N", 0.1667, 0.6667, 0.4915], ["N", 0.3333, 1.0, 0.4915], ["N", 0.1667, 0.1667, 0.4915], ["N", 0.3333, 0.5, 0.4915], ["N", 0.5, 0.8333, 0.4915], ["N", 0.5, 0.3333, 0.4915], ["N", 0.6667, 0.6667, 0.4915], ["N", 0.8333, 1.0, 0.4915], ["N", 0.6667, 0.1667, 0.4915], ["N", 0.8333, 0.5, 0.4915], ["N", 0.0, 0.8333, 0.4915], ["N", 1.0, 0.3333, 0.4915], ["Ga", 0.1667, 0.6667, 0.4482], ["Ga", 0.3333, 1.0, 0.4482], ["Ga", 0.1667, 0.1667, 0.4482], ["Ga", 0.3333, 0.5, 0.4482], ["Ga", 0.5, 0.8333, 0.4482], ["Ga", 0.5, 0.3333, 0.4482], ["Ga", 0.6667, 0.6667, 0.4482], ["Ga", 0.8333, 1.0, 0.4482], ["Ga", 0.6667, 0.1667, 0.4482], ["Ga", 0.8333, 0.5, 0.4482], ["Ga", 0.0, 0.8333, 0.4482], ["Ga", 1.0, 0.3333, 0.4482], ["N", 0.0, 0.5, 0.434], ["N", 0.1667, 0.8333, 0.434], ["N", 0.0, 0.0, 0.434], ["N", 0.1667, 0.3333, 0.434], ["N", 0.3333, 0.6667, 0.434], ["N", 0.3333, 0.1667, 0.434], ["N", 0.5, 0.5, 0.434], ["N", 0.6667, 0.8333, 0.434], ["N", 0.5, 0.0, 0.434], ["N", 0.6667, 0.3333, 0.434], ["N", 0.8333, 0.6667, 0.434], ["N", 0.8333, 0.1667, 0.434], ["Ga", 0.0, 0.5, 0.3908], ["Ga", 0.1667, 0.8333, 0.3908], ["Ga", 0.0, 0.0, 0.3908], ["Ga", 0.1667, 0.3333, 0.3908], ["Ga", 0.3333, 0.6667, 0.3908], ["Ga", 0.3333, 0.1667, 0.3908], ["Ga", 0.5, 0.5, 0.3908], ["Ga", 0.6667, 0.8333, 0.3908], ["Ga", 0.5, 0.0, 0.3908], ["Ga", 0.6667, 0.3333, 0.3908], ["Ga", 0.8333, 0.6667, 0.3908], ["Ga", 0.8333, 0.1667, 0.3908], ["N", 0.1667, 0.6667, 0.3766], ["N", 0.3333, 1.0, 0.3766], ["N", 0.1667, 0.1667, 0.3766], ["N", 0.3333, 0.5, 0.3766], ["N", 0.5, 0.8333, 0.3766], ["N", 0.5, 0.3333, 0.3766], ["N", 0.6667, 0.6667, 0.3766], ["N", 0.8333, 1.0, 0.3766], ["N", 0.6667, 0.1667, 0.3766], ["N", 0.8333, 0.5, 0.3766], ["N", 0.0, 0.8333, 0.3766], ["N", 1.0, 0.3333, 0.3766], ["H", 0.3333, 1.0, 0.354], ["H", 0.1667, 0.1667, 0.354], ["H", 0.3333, 0.5, 0.354], ["H", 0.5, 0.8333, 0.354], ["H", 0.6667, 0.6667, 0.354], ["H", 0.6667, 0.1667, 0.354], ["H", 0.8333, 0.5, 0.354], ["H", 0.0, 0.8333, 0.354], ["H", 1.0, 0.3333, 0.354], ["Ga", 0.9917, 0.4903, 0.0016], ["Ga", 0.1623, 0.8292, 0.9998], ["Ga", 0.9953, 0.9947, 0.001], ["Ga", 0.1627, 0.3284, 0.0019], ["Ga", 0.3288, 0.662, 0.998], ["Ga", 0.3254, 0.161, 0.0014], ["Ga", 0.4959, 0.4922, 0.9965], ["Ga", 0.6701, 0.8321, 1.0], ["Ga", 0.4977, 0.0012, 0.0021], ["Ga", 0.6614, 0.3274, 0.0019], ["Ga", 0.8335, 0.6594, 0.9985], ["Ga", 0.8307, 0.1596, 0.9985], ["N", 0.1626, 0.6603, 0.0127], ["N", 0.3292, 0.9955, 0.0151], ["N", 0.1591, 0.1624, 0.0157], ["N", 0.3332, 0.4987, 0.0128], ["N", 0.4972, 0.8279, 0.013], ["N", 0.4932, 0.3285, 0.014], ["N", 0.6638, 0.6604, 0.0116], ["N", 0.8307, 0.9966, 0.015], ["N", 0.6679, 0.1635, 0.0147], ["N", 0.8297, 0.4952, 0.016], ["N", 0.9951, 0.8274, 0.0145], ["N", 0.9946, 0.3267, 0.0151], ["Ga", 0.1666, 0.666, 0.0568], ["Ga", 0.3326, 0.9994, 0.0578], ["Ga", 0.1654, 0.166, 0.0581], ["Ga", 0.3343, 0.5006, 0.0566], ["Ga", 0.4998, 0.8322, 0.0568], ["Ga", 0.4991, 0.3333, 0.0572], ["Ga", 0.6665, 0.6653, 0.0561], ["Ga", 0.8332, 0.0002, 0.0576], ["Ga", 0.668, 0.1667, 0.0576], ["Ga", 0.8332, 0.5, 0.058], ["Ga", 0.999, 0.8322, 0.0572], ["Ga", 0.9987, 0.332, 0.0576], ["N", 0.0, 0.5, 0.0716], ["N", 0.1667, 0.8333, 0.0716], ["N", 0.0, 0.0, 0.0716], ["N", 0.1667, 0.3333, 0.0716], ["N", 0.3333, 0.6667, 0.0716], ["N", 0.3333, 0.1667, 0.0716], ["N", 0.5, 0.5, 0.0716], ["N", 0.6667, 0.8333, 0.0716], ["N", 0.5, 0.0, 0.0716], ["N", 0.6667, 0.3333, 0.0716], ["N", 0.8333, 0.6667, 0.0716], ["N", 0.8333, 0.1667, 0.0716], ["Ga", 0.0, 0.5, 0.1149], ["Ga", 0.1667, 0.8333, 0.1149], ["Ga", 0.0, 0.0, 0.1149], ["Ga", 0.1667, 0.3333, 0.1149], ["Ga", 0.3333, 0.6667, 0.1149], ["Ga", 0.3333, 0.1667, 0.1149], ["Ga", 0.5, 0.5, 0.1149], ["Ga", 0.6667, 0.8333, 0.1149], ["Ga", 0.5, 0.0, 0.1149], ["Ga", 0.6667, 0.3333, 0.1149], ["Ga", 0.8333, 0.6667, 0.1149], ["Ga", 0.8333, 0.1667, 0.1149], ["N", 0.1667, 0.6667, 0.129], ["N", 0.3333, 1.0, 0.129], ["N", 0.1667, 0.1667, 0.129], ["N", 0.3333, 0.5, 0.129], ["N", 0.5, 0.8333, 0.129], ["N", 0.5, 0.3333, 0.129], ["N", 0.6667, 0.6667, 0.129], ["N", 0.8333, 1.0, 0.129], ["N", 0.6667, 0.1667, 0.129], ["N", 0.8333, 0.5, 0.129], ["N", 0.0, 0.8333, 0.129], ["N", 1.0, 0.3333, 0.129], ["Ga", 0.1667, 0.6667, 0.1723], ["Ga", 0.3333, 1.0, 0.1723], ["Ga", 0.1667, 0.1667, 0.1723], ["Ga", 0.3333, 0.5, 0.1723], ["Ga", 0.5, 0.8333, 0.1723], ["Ga", 0.5, 0.3333, 0.1723], ["Ga", 0.6667, 0.6667, 0.1723], ["Ga", 0.8333, 1.0, 0.1723], ["Ga", 0.6667, 0.1667, 0.1723], ["Ga", 0.8333, 0.5, 0.1723], ["Ga", 0.0, 0.8333, 0.1723], ["Ga", 1.0, 0.3333, 0.1723], ["N", 0.0, 0.5, 0.1865], ["N", 0.1667, 0.8333, 0.1865], ["N", 0.0, 0.0, 0.1865], ["N", 0.1667, 0.3333, 0.1865], ["N", 0.3333, 0.6667, 0.1865], ["N", 0.3333, 0.1667, 0.1865], ["N", 0.5, 0.5, 0.1865], ["N", 0.6667, 0.8333, 0.1865], ["N", 0.5, 0.0, 0.1865], ["N", 0.6667, 0.3333, 0.1865], ["N", 0.8333, 0.6667, 0.1865], ["N", 0.8333, 0.1667, 0.1865], ["Ga", 0.0, 0.5, 0.2298], ["Ga", 0.1667, 0.8333, 0.2298], ["Ga", 0.0, 0.0, 0.2298], ["Ga", 0.1667, 0.3333, 0.2298], ["Ga", 0.3333, 0.6667, 0.2298], ["Ga", 0.3333, 0.1667, 0.2298], ["Ga", 0.5, 0.5, 0.2298], ["Ga", 0.6667, 0.8333, 0.2298], ["Ga", 0.5, 0.0, 0.2298], ["Ga", 0.6667, 0.3333, 0.2298], ["Ga", 0.8333, 0.6667, 0.2298], ["Ga", 0.8333, 0.1667, 0.2298], ["N", 0.1667, 0.6667, 0.2439], ["N", 0.3333, 1.0, 0.2439], ["N", 0.1667, 0.1667, 0.2439], ["N", 0.3333, 0.5, 0.2439], ["N", 0.5, 0.8333, 0.2439], ["N", 0.5, 0.3333, 0.2439], ["N", 0.6667, 0.6667, 0.2439], ["N", 0.8333, 1.0, 0.2439], ["N", 0.6667, 0.1667, 0.2439], ["N", 0.8333, 0.5, 0.2439], ["N", 0.0, 0.8333, 0.2439], ["N", 1.0, 0.3333, 0.2439], ["H", 0.3333, 1.0, 0.2665], ["H", 0.1667, 0.1667, 0.2665], ["H", 0.3333, 0.5, 0.2665], ["H", 0.5, 0.8333, 0.2665], ["H", 0.6667, 0.6667, 0.2665], ["H", 0.6667, 0.1667, 0.2665], ["H", 0.8333, 0.5, 0.2665], ["H", 0.0, 0.8333, 0.2665], ["H", 1.0, 0.3333, 0.2665], ["O", 0.7066, 0.8187, 0.6593], ["O", 0.9217, 0.3069, 0.8252], ["Ti", 0.4154, 0.2168, 0.7449], ["O", 0.9749, 0.1816, 0.9105], ["Ti", 0.8753, 0.9972, 0.9305], ["O", 0.2229, 0.0982, 0.8086], ["O", 0.047, 0.0034, 0.9086], ["Si", 0.4114, 0.1411, 0.8927], ["O", 0.5649, 0.2124, 0.7198], ["O", 0.4163, 0.5873, 0.9017], ["Ti", 0.4531, 0.4382, 0.9173], ["O", 0.5712, 0.992, 0.7525], ["O", 0.4986, 0.8493, 0.908], ["O", 0.6542, 0.3228, 0.6641], ["Ti", 0.5048, 0.6915, 0.8169], ["O", 0.2134, 0.7097, 0.714], ["O", 0.9229, 0.5919, 0.7133], ["O", 0.0593, 0.0048, 0.6607], ["O", 0.3482, 0.6969, 0.9556], ["Si", 0.8918, 0.8682, 0.7509], ["Ti", 0.28, 0.4803, 0.6831], ["O", 0.6293, 0.5669, 0.8979], ["O", 0.2857, 0.8081, 0.7807], ["O", 0.2694, 0.3077, 0.9062], ["Ti", 0.7498, 0.2964, 0.8178], ["O", 0.1232, 0.484, 0.9145], ["Ti", 0.0555, 0.5468, 0.7245], ["O", 0.8403, 0.6173, 0.9595], ["O", 0.3686, 0.4592, 0.7156], ["Ti", 0.938, 0.2319, 0.6952], ["O", 0.3553, 0.9369, 0.8318], ["O", 0.9448, 0.4436, 0.9608], ["O", 0.0106, 0.9667, 0.7747], ["O", 0.8442, 0.0433, 0.8158], ["Ti", 0.7197, 0.4665, 0.8827], ["O", 0.8598, 0.152, 0.9577], ["Ti", 0.5204, 0.8663, 0.9471], ["O", 0.5016, 0.0759, 0.8788], ["O", 0.7618, 0.0812, 0.7112], ["Ti", 0.4238, 0.8873, 0.8707], ["O", 0.7709, 0.6169, 0.663], ["O", 0.0806, 0.5355, 0.7636], ["O", 0.0819, 0.2251, 0.7947], ["Ti", 0.2292, 0.9989, 0.8381], ["O", 0.6693, 0.3397, 0.9621], ["Si", 0.1368, 0.123, 0.7825], ["O", 0.5377, 0.4109, 0.7507], ["Ti", 0.4464, 0.9685, 0.7904], ["O", 0.5575, 0.8596, 0.7982], ["Ti", 0.0109, 0.3263, 0.9395], ["O", 0.2454, 0.1982, 0.7559], ["Ti", 0.7116, 0.1832, 0.7339], ["O", 0.8135, 0.6999, 0.757], ["O", 0.2887, 0.1278, 0.8684], ["O", 0.2667, 0.1371, 0.9634], ["Ti", 0.4715, 0.1657, 0.6806], ["O", 0.9725, 0.8992, 0.7194], ["O", 0.8755, 0.6132, 0.8671], ["Si", 0.8113, 0.4657, 0.9488], ["O", 0.6024, 0.6562, 0.847], ["O", 0.9726, 0.9659, 0.9602], ["Ti", 0.1095, 0.0459, 0.6981], ["O", 0.2593, 0.7418, 0.8846], ["O", 0.4765, 0.7061, 0.7466], ["O", 0.7367, 0.411, 0.7906], ["O", 0.1499, 0.839, 0.9599], ["O", 0.8908, 0.1952, 0.6584], ["Ti", 0.5131, 0.5637, 0.7392], ["Ti", 0.7175, 0.5686, 0.7855], ["O", 0.1964, 0.8244, 0.66], ["O", 0.5022, 0.5475, 0.6606], ["O", 0.3714, 0.209, 0.6574], ["O", 0.8083, 0.1984, 0.7677], ["O", 0.4972, 0.8516, 0.6966], ["O", 0.6944, 0.3484, 0.851], ["O", 0.7563, 0.8711, 0.9021], ["Ti", 0.1796, 0.6355, 0.7961], ["O", 0.0611, 0.1917, 0.8523], ["Si", 0.9801, 0.1984, 0.8232], ["O", 0.3148, 0.6039, 0.8131], ["Si", 0.6559, 0.6675, 0.6736], ["O", 0.5102, 0.3057, 0.901], ["O", 0.6418, 0.6785, 0.7093], ["Ti", 0.2843, 0.6386, 0.9134], ["O", 0.6813, 0.8672, 0.9589], ["O", 0.0569, 0.8576, 0.8446], ["O", 0.3062, 0.6439, 0.661], ["O", 0.3092, 0.1067, 0.709], ["Si", 0.9556, 0.6924, 0.8374], ["Ti", 0.5986, 0.7253, 0.8832], ["O", 0.1461, 0.3472, 0.9619], ["O", 0.5192, 0.8118, 0.8544], ["Ti", 0.1193, 0.1712, 0.8888], ["Ti", 0.1653, 0.9882, 0.9412], ["O", 0.1085, 0.433, 0.7016], ["O", 0.7702, 0.9143, 0.7545], ["O", 0.0535, 0.6378, 0.822], ["O", 0.833, 0.6707, 0.8144], ["O", 0.8539, 0.3425, 0.7115], ["O", 0.4663, 0.0159, 0.6624], ["O", 0.808, 0.4409, 0.9134], ["O", 0.6276, 0.1081, 0.8093], ["O", 0.3117, 0.027, 0.9163], ["Ti", 0.3156, 0.7982, 0.6821], ["Ti", 0.7287, 0.0215, 0.786], ["O", 0.9571, 0.5033, 0.6587], ["O", 0.0545, 0.1687, 0.707], ["O", 0.5632, 0.5981, 0.7884], ["O", 0.4754, 0.4722, 0.9556], ["Ti", 0.8249, 0.4792, 0.6827], ["Ti", 0.5957, 0.8657, 0.7279], ["O", 0.4277, 0.1067, 0.7731], ["O", 0.2088, 0.3456, 0.6578], ["O", 0.5089, 0.006, 0.9616]]}, "structure_after_r2scan": {"lattice_angstrom": [[9.567, 5.524, 0.0], [-9.567, 5.524, 0.0], [0.0, 0.0, 45.217]], "sites_fractional": [["Ga", 0.9982, 0.5018, 0.6189], ["Ga", 0.1681, 0.8351, 0.6211], ["Ga", 0.0045, 0.0009, 0.6224], ["Ga", 0.1678, 0.3336, 0.6184], ["Ga", 0.3307, 0.6648, 0.6193], ["Ga", 0.3334, 0.1709, 0.6186], ["Ga", 0.4985, 0.5028, 0.62], ["Ga", 0.6712, 0.8353, 0.6208], ["Ga", 0.4967, 0.0036, 0.6215], ["Ga", 0.6641, 0.3336, 0.6217], ["Ga", 0.8276, 0.6628, 0.6205], ["Ga", 0.8387, 0.1701, 0.6198], ["N", 0.1659, 0.6673, 0.6058], ["N", 0.3324, 0.0024, 0.6056], ["N", 0.1654, 0.1665, 0.6054], ["N", 0.3342, 0.5025, 0.6051], ["N", 0.501, 0.8365, 0.6084], ["N", 0.5033, 0.3393, 0.6058], ["N", 0.6663, 0.6675, 0.6053], ["N", 0.8378, 0.002, 0.6071], ["N", 0.6677, 0.1674, 0.6077], ["N", 0.829, 0.4984, 0.606], ["N", 0.9973, 0.8296, 0.6079], ["N", 0.0031, 0.3382, 0.6055], ["Ga", 0.1665, 0.6669, 0.5629], ["Ga", 0.3331, 0.0001, 0.563], ["Ga", 0.1662, 0.1661, 0.5627], ["Ga", 0.3339, 0.5005, 0.5625], ["Ga", 0.5006, 0.8342, 0.5639], ["Ga", 0.5012, 0.3349, 0.563], ["Ga", 0.6667, 0.6665, 0.5629], ["Ga", 0.8346, 0.0001, 0.5636], ["Ga", 0.6666, 0.1669, 0.5637], ["Ga", 0.832, 0.4997, 0.563], ["Ga", 0.9995, 0.8328, 0.5639], ["Ga", 0.0007, 0.3343, 0.5626], ["N", 0.0, 0.5, 0.5489], ["N", 0.1667, 0.8333, 0.5489], ["N", 0.0, 0.0, 0.5489], ["N", 0.1667, 0.3333, 0.5489], ["N", 0.3333, 0.6667, 0.5489], ["N", 0.3333, 0.1667, 0.5489], ["N", 0.5, 0.5, 0.5489], ["N", 0.6667, 0.8333, 0.5489], ["N", 0.5, 0.0, 0.5489], ["N", 0.6667, 0.3333, 0.5489], ["N", 0.8333, 0.6667, 0.5489], ["N", 0.8333, 0.1667, 0.5489], ["Ga", 0.0, 0.5, 0.5056], ["Ga", 0.1667, 0.8333, 0.5056], ["Ga", 0.0, 0.0, 0.5056], ["Ga", 0.1667, 0.3333, 0.5056], ["Ga", 0.3333, 0.6667, 0.5056], ["Ga", 0.3333, 0.1667, 0.5056], ["Ga", 0.5, 0.5, 0.5056], ["Ga", 0.6667, 0.8333, 0.5056], ["Ga", 0.5, 0.0, 0.5056], ["Ga", 0.6667, 0.3333, 0.5056], ["Ga", 0.8333, 0.6667, 0.5056], ["Ga", 0.8333, 0.1667, 0.5056], ["N", 0.1667, 0.6667, 0.4915], ["N", 0.3333, 1.0, 0.4915], ["N", 0.1667, 0.1667, 0.4915], ["N", 0.3333, 0.5, 0.4915], ["N", 0.5, 0.8333, 0.4915], ["N", 0.5, 0.3333, 0.4915], ["N", 0.6667, 0.6667, 0.4915], ["N", 0.8333, 1.0, 0.4915], ["N", 0.6667, 0.1667, 0.4915], ["N", 0.8333, 0.5, 0.4915], ["N", 0.0, 0.8333, 0.4915], ["N", 1.0, 0.3333, 0.4915], ["Ga", 0.1667, 0.6667, 0.4482], ["Ga", 0.3333, 1.0, 0.4482], ["Ga", 0.1667, 0.1667, 0.4482], ["Ga", 0.3333, 0.5, 0.4482], ["Ga", 0.5, 0.8333, 0.4482], ["Ga", 0.5, 0.3333, 0.4482], ["Ga", 0.6667, 0.6667, 0.4482], ["Ga", 0.8333, 1.0, 0.4482], ["Ga", 0.6667, 0.1667, 0.4482], ["Ga", 0.8333, 0.5, 0.4482], ["Ga", 0.0, 0.8333, 0.4482], ["Ga", 1.0, 0.3333, 0.4482], ["N", 0.0, 0.5, 0.434], ["N", 0.1667, 0.8333, 0.434], ["N", 0.0, 0.0, 0.434], ["N", 0.1667, 0.3333, 0.434], ["N", 0.3333, 0.6667, 0.434], ["N", 0.3333, 0.1667, 0.434], ["N", 0.5, 0.5, 0.434], ["N", 0.6667, 0.8333, 0.434], ["N", 0.5, 0.0, 0.434], ["N", 0.6667, 0.3333, 0.434], ["N", 0.8333, 0.6667, 0.434], ["N", 0.8333, 0.1667, 0.434], ["Ga", 0.0, 0.5, 0.3908], ["Ga", 0.1667, 0.8333, 0.3908], ["Ga", 0.0, 0.0, 0.3908], ["Ga", 0.1667, 0.3333, 0.3908], ["Ga", 0.3333, 0.6667, 0.3908], ["Ga", 0.3333, 0.1667, 0.3908], ["Ga", 0.5, 0.5, 0.3908], ["Ga", 0.6667, 0.8333, 0.3908], ["Ga", 0.5, 0.0, 0.3908], ["Ga", 0.6667, 0.3333, 0.3908], ["Ga", 0.8333, 0.6667, 0.3908], ["Ga", 0.8333, 0.1667, 0.3908], ["N", 0.1667, 0.6667, 0.3766], ["N", 0.3333, 1.0, 0.3766], ["N", 0.1667, 0.1667, 0.3766], ["N", 0.3333, 0.5, 0.3766], ["N", 0.5, 0.8333, 0.3766], ["N", 0.5, 0.3333, 0.3766], ["N", 0.6667, 0.6667, 0.3766], ["N", 0.8333, 1.0, 0.3766], ["N", 0.6667, 0.1667, 0.3766], ["N", 0.8333, 0.5, 0.3766], ["N", 0.0, 0.8333, 0.3766], ["N", 1.0, 0.3333, 0.3766], ["H", 0.3333, 1.0, 0.354], ["H", 0.1667, 0.1667, 0.354], ["H", 0.3333, 0.5, 0.354], ["H", 0.5, 0.8333, 0.354], ["H", 0.6667, 0.6667, 0.354], ["H", 0.6667, 0.1667, 0.354], ["H", 0.8333, 0.5, 0.354], ["H", 0.0, 0.8333, 0.354], ["H", 1.0, 0.3333, 0.354], ["Ga", 0.9944, 0.4929, 0.0019], ["Ga", 0.1646, 0.8324, 0.9995], ["Ga", 0.9978, 0.997, 0.0011], ["Ga", 0.1654, 0.3311, 0.0019], ["Ga", 0.3319, 0.6649, 0.998], ["Ga", 0.3281, 0.1638, 0.0013], ["Ga", 0.4987, 0.4954, 0.997], ["Ga", 0.6725, 0.8344, 0.0003], ["Ga", 0.5001, 0.0038, 0.0022], ["Ga", 0.664, 0.3297, 0.0017], ["Ga", 0.8354, 0.6613, 0.9987], ["Ga", 0.8339, 0.1621, 0.9984], ["N", 0.1653, 0.6633, 0.0125], ["N", 0.3313, 0.9982, 0.015], ["N", 0.1616, 0.1646, 0.0156], ["N", 0.3357, 0.5014, 0.0129], ["N", 0.4994, 0.8304, 0.0132], ["N", 0.4963, 0.3312, 0.0139], ["N", 0.6664, 0.6628, 0.012], ["N", 0.8336, 0.9993, 0.015], ["N", 0.6708, 0.1659, 0.0146], ["N", 0.832, 0.4972, 0.016], ["N", 0.9972, 0.8295, 0.0143], ["N", 0.9971, 0.3289, 0.015], ["Ga", 0.1669, 0.6665, 0.0568], ["Ga", 0.3327, 0.9998, 0.0577], ["Ga", 0.1656, 0.1662, 0.058], ["Ga", 0.3345, 0.5009, 0.0567], ["Ga", 0.4999, 0.8325, 0.0569], ["Ga", 0.4994, 0.3336, 0.0571], ["Ga", 0.6668, 0.6657, 0.0562], ["Ga", 0.8337, 0.0006, 0.0576], ["Ga", 0.6684, 0.1671, 0.0575], ["Ga", 0.8333, 0.5002, 0.058], ["Ga", 0.9992, 0.8324, 0.0572], ["Ga", 0.9988, 0.332, 0.0577], ["N", 0.0, 0.5, 0.0716], ["N", 0.1667, 0.8333, 0.0716], ["N", 0.0, 0.0, 0.0716], ["N", 0.1667, 0.3333, 0.0716], ["N", 0.3333, 0.6667, 0.0716], ["N", 0.3333, 0.1667, 0.0716], ["N", 0.5, 0.5, 0.0716], ["N", 0.6667, 0.8333, 0.0716], ["N", 0.5, 0.0, 0.0716], ["N", 0.6667, 0.3333, 0.0716], ["N", 0.8333, 0.6667, 0.0716], ["N", 0.8333, 0.1667, 0.0716], ["Ga", 0.0, 0.5, 0.1149], ["Ga", 0.1667, 0.8333, 0.1149], ["Ga", 0.0, 0.0, 0.1149], ["Ga", 0.1667, 0.3333, 0.1149], ["Ga", 0.3333, 0.6667, 0.1149], ["Ga", 0.3333, 0.1667, 0.1149], ["Ga", 0.5, 0.5, 0.1149], ["Ga", 0.6667, 0.8333, 0.1149], ["Ga", 0.5, 0.0, 0.1149], ["Ga", 0.6667, 0.3333, 0.1149], ["Ga", 0.8333, 0.6667, 0.1149], ["Ga", 0.8333, 0.1667, 0.1149], ["N", 0.1667, 0.6667, 0.129], ["N", 0.3333, 1.0, 0.129], ["N", 0.1667, 0.1667, 0.129], ["N", 0.3333, 0.5, 0.129], ["N", 0.5, 0.8333, 0.129], ["N", 0.5, 0.3333, 0.129], ["N", 0.6667, 0.6667, 0.129], ["N", 0.8333, 1.0, 0.129], ["N", 0.6667, 0.1667, 0.129], ["N", 0.8333, 0.5, 0.129], ["N", 0.0, 0.8333, 0.129], ["N", 1.0, 0.3333, 0.129], ["Ga", 0.1667, 0.6667, 0.1723], ["Ga", 0.3333, 1.0, 0.1723], ["Ga", 0.1667, 0.1667, 0.1723], ["Ga", 0.3333, 0.5, 0.1723], ["Ga", 0.5, 0.8333, 0.1723], ["Ga", 0.5, 0.3333, 0.1723], ["Ga", 0.6667, 0.6667, 0.1723], ["Ga", 0.8333, 1.0, 0.1723], ["Ga", 0.6667, 0.1667, 0.1723], ["Ga", 0.8333, 0.5, 0.1723], ["Ga", 0.0, 0.8333, 0.1723], ["Ga", 1.0, 0.3333, 0.1723], ["N", 0.0, 0.5, 0.1865], ["N", 0.1667, 0.8333, 0.1865], ["N", 0.0, 0.0, 0.1865], ["N", 0.1667, 0.3333, 0.1865], ["N", 0.3333, 0.6667, 0.1865], ["N", 0.3333, 0.1667, 0.1865], ["N", 0.5, 0.5, 0.1865], ["N", 0.6667, 0.8333, 0.1865], ["N", 0.5, 0.0, 0.1865], ["N", 0.6667, 0.3333, 0.1865], ["N", 0.8333, 0.6667, 0.1865], ["N", 0.8333, 0.1667, 0.1865], ["Ga", 0.0, 0.5, 0.2298], ["Ga", 0.1667, 0.8333, 0.2298], ["Ga", 0.0, 0.0, 0.2298], ["Ga", 0.1667, 0.3333, 0.2298], ["Ga", 0.3333, 0.6667, 0.2298], ["Ga", 0.3333, 0.1667, 0.2298], ["Ga", 0.5, 0.5, 0.2298], ["Ga", 0.6667, 0.8333, 0.2298], ["Ga", 0.5, 0.0, 0.2298], ["Ga", 0.6667, 0.3333, 0.2298], ["Ga", 0.8333, 0.6667, 0.2298], ["Ga", 0.8333, 0.1667, 0.2298], ["N", 0.1667, 0.6667, 0.2439], ["N", 0.3333, 1.0, 0.2439], ["N", 0.1667, 0.1667, 0.2439], ["N", 0.3333, 0.5, 0.2439], ["N", 0.5, 0.8333, 0.2439], ["N", 0.5, 0.3333, 0.2439], ["N", 0.6667, 0.6667, 0.2439], ["N", 0.8333, 1.0, 0.2439], ["N", 0.6667, 0.1667, 0.2439], ["N", 0.8333, 0.5, 0.2439], ["N", 0.0, 0.8333, 0.2439], ["N", 1.0, 0.3333, 0.2439], ["H", 0.3333, 1.0, 0.2665], ["H", 0.1667, 0.1667, 0.2665], ["H", 0.3333, 0.5, 0.2665], ["H", 0.5, 0.8333, 0.2665], ["H", 0.6667, 0.6667, 0.2665], ["H", 0.6667, 0.1667, 0.2665], ["H", 0.8333, 0.5, 0.2665], ["H", 0.0, 0.8333, 0.2665], ["H", 1.0, 0.3333, 0.2665], ["O", 0.7045, 0.8162, 0.6598], ["O", 0.9321, 0.3209, 0.8255], ["Ti", 0.4187, 0.2184, 0.7447], ["O", 0.9856, 0.1931, 0.9103], ["Ti", 0.8879, 0.0104, 0.9307], ["O", 0.2323, 0.1119, 0.8092], ["O", 0.061, 0.018, 0.9083], ["Si", 0.4259, 0.1546, 0.8933], ["O", 0.5705, 0.2168, 0.7198], ["O", 0.431, 0.601, 0.902], ["Ti", 0.4667, 0.4513, 0.9176], ["O", 0.5802, 0.0003, 0.7529], ["O", 0.5148, 0.8636, 0.908], ["O", 0.6591, 0.325, 0.6639], ["Ti", 0.518, 0.7012, 0.8172], ["O", 0.2198, 0.7124, 0.7141], ["O", 0.9282, 0.5958, 0.7133], ["O", 0.0612, 0.0073, 0.6608], ["O", 0.3555, 0.702, 0.9554], ["Si", 0.9029, 0.8795, 0.7515], ["Ti", 0.2826, 0.4835, 0.6831], ["O", 0.6436, 0.58, 0.8981], ["O", 0.2981, 0.8152, 0.7814], ["O", 0.2825, 0.3232, 0.9066], ["Ti", 0.7595, 0.3098, 0.8184], ["O", 0.1339, 0.492, 0.9144], ["Ti", 0.0611, 0.5508, 0.7249], ["O", 0.8444, 0.6213, 0.9596], ["O", 0.372, 0.4654, 0.7157], ["Ti", 0.9434, 0.2359, 0.6951], ["O", 0.3708, 0.9528, 0.832], ["O", 0.9521, 0.4503, 0.9609], ["O", 0.0193, 0.9781, 0.7756], ["O", 0.8562, 0.0575, 0.8165], ["Ti", 0.7337, 0.4806, 0.8831], ["O", 0.8672, 0.1578, 0.9574], ["Ti", 0.5279, 0.8724, 0.9473], ["O", 0.5168, 0.0903, 0.8793], ["O", 0.7692, 0.0883, 0.7114], ["Ti", 0.4398, 0.9005, 0.8717], ["O", 0.7748, 0.6182, 0.6625], ["O", 0.0904, 0.5434, 0.7639], ["O", 0.0925, 0.239, 0.7948], ["Ti", 0.2465, 0.016, 0.8387], ["O", 0.6766, 0.3428, 0.9619], ["Si", 0.1455, 0.1345, 0.783], ["O", 0.5376, 0.4103, 0.7507], ["Ti", 0.4578, 0.9778, 0.7914], ["O", 0.5707, 0.8712, 0.7986], ["Ti", 0.0188, 0.3345, 0.9394], ["O", 0.2507, 0.2043, 0.7558], ["Ti", 0.7193, 0.1909, 0.7341], ["O", 0.8292, 0.7124, 0.7581], ["O", 0.3063, 0.1456, 0.8688], ["O", 0.276, 0.1473, 0.963], ["Ti", 0.4773, 0.1688, 0.6806], ["O", 0.9822, 0.9087, 0.7199], ["O", 0.8939, 0.6251, 0.8682], ["Si", 0.8179, 0.4707, 0.9489], ["O", 0.6134, 0.6655, 0.8473], ["O", 0.9831, 0.9766, 0.9601], ["Ti", 0.1167, 0.052, 0.6979], ["O", 0.2744, 0.7549, 0.885], ["O", 0.491, 0.7125, 0.7478], ["O", 0.7509, 0.4262, 0.791], ["O", 0.158, 0.8481, 0.9597], ["O", 0.8941, 0.1985, 0.6584], ["Ti", 0.5186, 0.5637, 0.7392], ["Ti", 0.7375, 0.5874, 0.7876], ["O", 0.2033, 0.8273, 0.6601], ["O", 0.5046, 0.5451, 0.6606], ["O", 0.3733, 0.2077, 0.6576], ["O", 0.8188, 0.2071, 0.7675], ["O", 0.5022, 0.8527, 0.6975], ["O", 0.7024, 0.3616, 0.8511], ["O", 0.7691, 0.8837, 0.9022], ["Ti", 0.1922, 0.6431, 0.7965], ["O", 0.0752, 0.209, 0.8524], ["Si", 0.9918, 0.2134, 0.8235], ["O", 0.3276, 0.6117, 0.8133], ["Si", 0.658, 0.6651, 0.6736], ["O", 0.5236, 0.3188, 0.902], ["O", 0.6481, 0.6706, 0.7095], ["Ti", 0.294, 0.6468, 0.9134], ["O", 0.6865, 0.8721, 0.9595], ["O", 0.0778, 0.8715, 0.8469], ["O", 0.3128, 0.6476, 0.6612], ["O", 0.3146, 0.1089, 0.709], ["Si", 0.9759, 0.7074, 0.8389], ["Ti", 0.6118, 0.7379, 0.8835], ["O", 0.1523, 0.3526, 0.9619], ["O", 0.5317, 0.8224, 0.8547], ["Ti", 0.1332, 0.1862, 0.8889], ["Ti", 0.1761, 0.9984, 0.9409], ["O", 0.1124, 0.4366, 0.7018], ["O", 0.7803, 0.9238, 0.7546], ["O", 0.0704, 0.6507, 0.8228], ["O", 0.8538, 0.6911, 0.8162], ["O", 0.8605, 0.3484, 0.7117], ["O", 0.4737, 0.0189, 0.6626], ["O", 0.8177, 0.4476, 0.9135], ["O", 0.6395, 0.1217, 0.8092], ["O", 0.3246, 0.0381, 0.9164], ["Ti", 0.3229, 0.8026, 0.6826], ["Ti", 0.7411, 0.0326, 0.7865], ["O", 0.9634, 0.5073, 0.6589], ["O", 0.0626, 0.1754, 0.7068], ["O", 0.5791, 0.6082, 0.7893], ["O", 0.4855, 0.4829, 0.9559], ["Ti", 0.8311, 0.4834, 0.6828], ["Ti", 0.6028, 0.8728, 0.7291], ["O", 0.4339, 0.1118, 0.7734], ["O", 0.21, 0.3471, 0.658], ["O", 0.514, 0.0107, 0.9619]]}, "definitions": "The barrier for holes is the channel's valence edge less the insulator's, and that for electrons is the insulator's conduction edge less the channel's. By our own rule, the glass's valence edge passes over one filled level for every 20 anions, which in oxides usually puts it 0.2 to 0.7 eV under the highest, and with nitrogen can put it further. Its conduction edge passes over up to as many empty levels that are spread over fewer than ten atoms.", "notes_on_the_results": {"known_limit": "Against 12 measured cases on GaN and SiC, ten of this method's conduction edges were within about 0.8 eV, as often high as low. MgO's was about 3 eV too low, and that of an oxide of Al and Ti 1.5 eV too high. So a change in the barrier for electrons between insulators was no better than predicting none. "}, "run_times": ["r²SCAN and HSE06 on the channel's crystal (4 atoms): 11 s on 16 vCPUs (Intel Xeon).", "melt, quench and vibrations of the glass with PET-MAD, 6 runs (105 atoms): 2,420 to 3,205 s each on 4 vCPUs (AMD EPYC).", "r²SCAN relaxation of the glass in the DFT code, 6 runs (105 atoms): 201 to 1,240 s each on 16 vCPUs (AMD EPYC, Intel Xeon).", "levels of the glass in the DFT code, once with HSE06 and twice with dielectric-dependent PBE0, 6 runs (105 atoms): 332 to 901 s each on 16 vCPUs (AMD EPYC, Intel Xeon).", "melt and quench of the insulator on the channel with PET-MAD, 10 runs (282 atoms): 708 to 1,618 s each on 16 vCPUs (AMD EPYC, Intel Xeon).", "r²SCAN relaxation of the stack in the DFT code, 10 runs (372 atoms): 332 to 1,210 s each on 16 vCPUs (AMD EPYC, Intel Xeon)."]}